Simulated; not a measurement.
{"material": "amorphous Al₁O₁.₂₉N₀.₁₄ on Si", "family": "amorphous insulators on silicon, germanium and other cubic channels", "design": {"channel": "Si", "host": "Al", "guest": null, "share": 0.2, "nitrogen": 0.1}, "what": "one periodic stack of amorphous Al₁O₁.₂₉N₀.₁₄ and Si(001), with two interfaces", "formula": "Al58N10O88Si88", "method": "A stack is periodic, with two abrupt interfaces on Si(001), and has no native oxide, interlayer, hydrogen or fixed charge. The insulator has just enough extra anions to take the electrons of the faces' cut bonds. The insulator was melted and quenched between the faces by the learned potential PET-MAD, with every mass set to 25 u, under restraints that keep the channel whole, its back bonds free of anions, the anions apart and the film unpolarised. Then r²SCAN relaxed it for up to about eight steps at one k-point, with the channel's inner planes held, and lined up the two sides by the potentials at their atoms. The insulator's edges are medians over 6 cells of the glass alone, which PET-MAD quenched and r²SCAN relaxed. They are from PBE0 with 1/ε∞ of exact exchange, in one snapshot of PET-MAD's zero-point and 300 K vibrations. The channel's edges are HSE06's at r²SCAN's lattice, with the valence edge raised as spin–orbit coupling raises r²SCAN's. The code is our DFT code, but for the channel's lattice and spin–orbit shift and the glass's ε∞, which are VASP's.", "check_against_measurements": {"summary": "This method failed its check, against internal photoemission from one group on 12 channels and photoemission from seven groups on silicon. Between channels, a change in the insulator's conduction edge over the channel's valence edge was 0.68 eV off (root mean square), where 0.5 was allowed and predicting no change gives 0.70. A change of insulator was 0.69 eV off for electrons, against 0.64, and 0.87 for holes, against 0.92. Without silica, both were about twice as far off as predicting no change. Against internal photoemission, the conduction edges of insulators other than silica lay 0.5 eV too low on silicon, on average, and 0.5 eV too high on germanium. Barriers for holes were 0.7 eV too high on average, and Al₂O₃'s and HfO₂'s on silicon 0.9 to 2.3 eV too high. Nine of the alloy channels weren't compared, SiGe among them. The channel's gap, which the barrier for electrons subtracts, is unchecked, as are the density, the permittivity and the bonds.", "properties": {}}, "caveats": ["The potential feels no long-range field, and it sets where the ions near the interface end up, and so the interface's dipole. Melting eight pairs again in r²SCAN moved their mean barriers by up to 0.7 eV, and the standard errors leave that out.", "A stack has a gap if r²SCAN gives it over 0.3 eV at its one k-point. The others are averaged in, and the mean is unsound if they are the majority.", "By our own rule, a cell is partly crystallised if its cations' strongest Bragg peak is over half a perfect crystal's. Glassy ones have 0.15 to 0.4 of it, and some lie between.", "The hybrid's gaps of these glasses can miss those of real films by about 2 eV either way. Silica's is 9.9 eV against a measured 8.9 (Afanas'ev and Stesmans, 2000)."], "why_null": "On silicon, melts by this potential put the conduction edges of Al₂O₃, AlN and ZrO₂ 0.9 to 1.7 eV below those from internal photoemission, so such melts' barriers are left null where the cations are mostly Al or mostly Zr.", "against_photoemission": "This very pair wasn't compared. In the check's Al₂O₃ on Si, the insulator's conduction edge over the channel's valence edge is 1.37 eV below the median of 4 series of measurements (whose values span 0.6 eV), and the barrier for holes is 1.87 eV above the median of 6 series of measurements (whose values span 1.0 eV). Nitrogen moves the valence edge, and this design may miss by another amount.", "this_stack": {"electron_barrier_ev": null, "hole_barrier_ev": null, "r2scan_gap_at_one_k_point_ev": 0.057}, "mean_of_all_stacks": {"electron_barrier_ev": null, "hole_barrier_ev": null, "percent_with_a_gap": 60.0}, "partly_crystallised": false, "strongest_bragg_peak_of_the_cations": 0.193, "mean_atom_of_the_channel_faces": {"bonds_to_insulator_anions": 1.812, "bonds_to_insulator_cations": 0.0, "bonds_along_the_face": 0.125, "share_with_under_four_bonds": 0.062}, "largest_force_left_ev_angstrom": 0.073, "quench_ps": 13.8, "structure_from_learned_potential": {"lattice_angstrom": [[10.88, 0.0, 0.0], [0.0, 10.88, 0.0], [0.0, 0.0, 31.404]], "sites_fractional": [["Si", 0.9828, 0.9763, 0.4338], ["Si", 0.2802, 0.2701, 0.4351], ["Si", 0.0422, 0.5314, 0.4408], ["Si", 0.2341, 0.7438, 0.438], ["Si", 0.5383, 0.0272, 0.4177], ["Si", 0.7292, 0.2334, 0.4308], ["Si", 0.4782, 0.4853, 0.4344], ["Si", 0.7926, 0.7566, 0.4357], ["Si", 0.132, 0.3787, 0.3939], ["Si", 0.3743, 0.1285, 0.3878], ["Si", 0.1236, 0.8711, 0.3902], ["Si", 0.372, 0.6305, 0.3925], ["Si", 0.6242, 0.3811, 0.3907], ["Si", 0.8773, 0.1239, 0.3912], ["Si", 0.6378, 0.8579, 0.3916], ["Si", 0.8955, 0.6221, 0.3908], ["Si", 0.0031, 0.2536, 0.349], ["Si", 0.2484, 0.9976, 0.3472], ["Si", 0.0031, 0.7509, 0.3451], ["Si", 0.2508, 0.5027, 0.3477], ["Si", 0.5038, 0.2551, 0.3456], ["Si", 0.7517, 0.9999, 0.3472], ["Si", 0.4993, 0.7485, 0.3477], ["Si", 0.7558, 0.5028, 0.3484], ["Si", 0.125, 0.125, 0.3031], ["Si", 0.375, 0.375, 0.3031], ["Si", 0.125, 0.625, 0.3031], ["Si", 0.375, 0.875, 0.3031], ["Si", 0.625, 0.125, 0.3031], ["Si", 0.875, 0.375, 0.3031], ["Si", 0.625, 0.625, 0.3031], ["Si", 0.875, 0.875, 0.3031], ["Si", 0.0, 0.0, 0.2598], ["Si", 0.25, 0.25, 0.2598], ["Si", 0.0, 0.5, 0.2598], ["Si", 0.25, 0.75, 0.2598], ["Si", 0.5, 0.0, 0.2598], ["Si", 0.75, 0.25, 0.2598], ["Si", 0.5, 0.5, 0.2598], ["Si", 0.75, 0.75, 0.2598], ["Si", 0.125, 0.375, 0.2165], ["Si", 0.375, 0.125, 0.2165], ["Si", 0.125, 0.875, 0.2165], ["Si", 0.375, 0.625, 0.2165], ["Si", 0.625, 0.375, 0.2165], ["Si", 0.875, 0.125, 0.2165], ["Si", 0.625, 0.875, 0.2165], ["Si", 0.875, 0.625, 0.2165], ["Si", 0.0, 0.25, 0.1732], ["Si", 0.25, 0.0, 0.1732], ["Si", 0.0, 0.75, 0.1732], ["Si", 0.25, 0.5, 0.1732], ["Si", 0.5, 0.25, 0.1732], ["Si", 0.75, 0.0, 0.1732], ["Si", 0.5, 0.75, 0.1732], ["Si", 0.75, 0.5, 0.1732], ["Si", 0.125, 0.125, 0.1299], ["Si", 0.375, 0.375, 0.1299], ["Si", 0.125, 0.625, 0.1299], ["Si", 0.375, 0.875, 0.1299], ["Si", 0.625, 0.125, 0.1299], ["Si", 0.875, 0.375, 0.1299], ["Si", 0.625, 0.625, 0.1299], ["Si", 0.875, 0.875, 0.1299], ["Si", 0.0044, 0.9975, 0.0835], ["Si", 0.2583, 0.2395, 0.0835], ["Si", 0.9944, 0.5006, 0.0869], ["Si", 0.2434, 0.7581, 0.0876], ["Si", 0.4996, 0.0002, 0.0859], ["Si", 0.7544, 0.2498, 0.0845], ["Si", 0.5059, 0.4904, 0.0872], ["Si", 0.7478, 0.7543, 0.0872], ["Si", 0.1237, 0.3705, 0.0473], ["Si", 0.3851, 0.1072, 0.0339], ["Si", 0.1332, 0.8782, 0.0364], ["Si", 0.3756, 0.6259, 0.0531], ["Si", 0.6294, 0.3724, 0.0385], ["Si", 0.8755, 0.1194, 0.04], ["Si", 0.627, 0.88, 0.0429], ["Si", 0.8609, 0.625, 0.0437], ["Si", 0.0086, 0.2476, 1.0], ["Si", 0.3011, 0.9448, 0.9823], ["Si", 0.0131, 0.72, 0.002], ["Si", 0.2344, 0.5224, 0.0106], ["Si", 0.5654, 0.1936, 0.9992], ["Si", 0.7185, 0.0267, 0.9949], ["Si", 0.4926, 0.7454, 0.0073], ["Si", 0.7045, 0.5441, 0.9961], ["Al", 0.491, 0.9412, 0.714], ["Al", 0.1352, 0.4732, 0.6097], ["O", 0.5662, 0.2169, 0.9463], ["O", 0.0687, 0.2094, 0.7327], ["O", 0.2805, 0.4096, 0.6097], ["O", 0.7783, 0.9808, 0.6844], ["Al", 0.6396, 0.0962, 0.908], ["N", 0.5293, 0.2656, 0.7846], ["O", 0.3452, 0.8778, 0.7319], ["Al", 0.0091, 0.9796, 0.6351], ["O", 0.0304, 0.3454, 0.6209], ["O", 0.1228, 0.6197, 0.0047], ["O", 0.5006, 0.2848, 0.643], ["O", 0.9687, 0.7244, 0.9531], ["O", 0.9229, 0.3271, 0.9688], ["Al", 0.1416, 0.761, 0.6478], ["Al", 0.2508, 0.4539, 0.9148], ["Al", 0.857, 0.3401, 0.6137], ["O", 0.7796, 0.1051, 0.532], ["O", 0.1466, 0.7103, 0.7028], ["Al", 0.2947, 0.2491, 0.7204], ["Al", 0.9608, 0.3758, 0.9174], ["O", 0.7512, 0.8758, 0.8524], ["Al", 0.411, 0.3814, 0.7753], ["N", 0.7334, 0.9941, 0.9416], ["O", 0.4731, 0.807, 0.8834], ["O", 0.2397, 0.7114, 0.7885], ["O", 0.5734, 0.8086, 0.695], ["Al", 0.6767, 0.2909, 0.7592], ["Al", 0.8177, 0.1536, 0.6763], ["Al", 0.0547, 0.2709, 0.6763], ["O", 0.7621, 0.6807, 0.4777], ["O", 0.3839, 0.3729, 0.4471], ["Al", 0.7001, 0.5498, 0.8024], ["Al", 0.485, 0.5195, 0.8601], ["O", 0.0625, 0.2579, 0.8993], ["Al", 0.8263, 0.8756, 0.9099], ["Al", 0.8438, 0.2398, 0.5193], ["O", 0.3115, 0.2944, 0.9244], ["O", 0.9859, 0.8025, 0.6328], ["O", 0.3445, 0.6344, 0.5399], ["O", 0.0478, 0.2479, 0.8082], ["O", 0.1941, 0.7489, 0.923], ["O", 0.2272, 0.2376, 0.67], ["O", 0.8464, 0.6103, 0.7924], ["O", 0.5654, 0.55, 0.6641], ["Al", 0.5344, 0.8656, 0.5708], ["N", 0.2492, 0.0054, 0.9345], ["O", 0.9188, 0.6273, 0.8763], ["O", 0.1892, 0.0364, 0.5464], ["Al", 0.532, 0.3967, 0.6815], ["O", 0.7903, 0.4991, 0.6309], ["O", 0.2842, 0.8342, 0.4763], ["O", 0.1057, 0.5118, 0.5539], ["O", 0.649, 0.6177, 0.7515], ["Al", 0.9738, 0.8215, 0.5704], ["Al", 0.6269, 0.7679, 0.8726], ["O", 0.2427, 0.672, 0.6208], ["O", 0.3884, 0.0149, 0.8111], ["Al", 0.8003, 0.6875, 0.7453], ["O", 0.7838, 0.2949, 0.4725], ["Al", 0.3406, 0.0177, 0.8671], ["Al", 0.1789, 0.6309, 0.5231], ["O", 0.757, 0.5159, 0.9503], ["O", 0.7837, 0.8411, 0.7595], ["N", 0.6363, 0.5997, 0.8537], ["Al", 0.5617, 0.1277, 0.6273], ["Al", 0.139, 0.8989, 0.908], ["N", 0.6352, 0.97, 0.5995], ["O", 0.8594, 0.3678, 0.5569], ["Al", 0.6647, 0.8911, 0.6537], ["O", 0.8843, 0.0308, 0.7833], ["Al", 0.7539, 0.0025, 0.7426], ["Al", 0.7741, 0.0579, 0.5833], ["O", 0.5867, 0.6381, 0.9887], ["O", 0.5099, 0.7256, 0.6056], ["O", 0.8622, 0.7144, 0.562], ["Al", 0.8803, 0.6566, 0.641], ["Al", 0.1219, 0.1338, 0.5063], ["Al", 0.5427, 0.6542, 0.7092], ["O", 0.12, 0.1751, 0.9776], ["Al", 0.2835, 0.7247, 0.7357], ["O", 0.5874, 0.0014, 0.7561], ["O", 0.5391, 0.3691, 0.8757], ["N", 0.1504, 0.63, 0.4643], ["Al", 0.4884, 0.1104, 0.7812], ["Al", 0.7326, 0.6884, 0.5313], ["Al", 0.9994, 0.409, 0.5299], ["Al", 0.0271, 0.1097, 0.7763], ["O", 0.9726, 0.4749, 0.4812], ["O", 0.2207, 0.901, 0.858], ["Al", 0.3372, 0.2745, 0.6287], ["Al", 0.3565, 0.7211, 0.5891], ["O", 0.3627, 0.1095, 0.738], ["Al", 0.5058, 0.6243, 0.5251], ["Al", 0.3616, 0.7353, 0.9173], ["O", 0.3966, 0.5083, 0.8107], ["Al", 0.1903, 0.1717, 0.9266], ["O", 0.1306, 0.6581, 0.8526], ["O", 0.082, 0.5076, 0.7927], ["O", 0.8263, 0.4106, 0.8845], ["O", 0.4113, 0.3692, 0.7166], ["O", 0.6367, 0.5752, 0.5596], ["Al", 0.2868, 0.9921, 0.7674], ["Al", 0.7051, 0.3289, 0.8581], ["Al", 0.2399, 0.889, 0.5258], ["N", 0.7491, 0.1897, 0.6226], ["Al", 0.1469, 0.2709, 0.8515], ["O", 0.8819, 0.3189, 0.6789], ["Al", 0.0566, 0.6524, 0.9096], ["O", 0.0505, 0.02, 0.4767], ["Al", 0.982, 0.6228, 0.8237], ["O", 0.7352, 0.7368, 0.6371], ["O", 0.1347, 0.9841, 0.7804], ["O", 0.7565, 0.1695, 0.7316], ["Al", 0.4563, 0.253, 0.905], ["O", 0.015, 0.2473, 0.5191], ["O", 0.728, 0.388, 0.8031], ["O", 0.3004, 0.4956, 0.9668], ["O", 0.9821, 0.9066, 0.8983], ["O", 0.6249, 0.1238, 0.4426], ["N", 0.8793, 0.6077, 0.7019], ["O", 0.084, 0.4934, 0.9212], ["O", 0.0398, 0.5826, 0.6408], ["O", 0.3959, 0.6254, 0.7232], ["Al", 0.0952, 0.3575, 0.765], ["Al", 0.2808, 0.0071, 0.5951], ["Al", 0.7741, 0.5804, 0.899], ["O", 0.0899, 0.4247, 0.711], ["O", 0.2382, 0.2048, 0.4783], ["O", 0.9803, 0.1133, 0.663], ["O", 0.5213, 0.5491, 0.4779], ["N", 0.3958, 0.817, 0.9717], ["Al", 0.8571, 0.8848, 0.8092], ["O", 0.4782, 0.0955, 0.8875], ["O", 0.1702, 0.9355, 0.6327], ["O", 0.24, 0.1476, 0.8661], ["Al", 0.1468, 0.8096, 0.8203], ["O", 0.6699, 0.3907, 0.7128], ["O", 0.3786, 0.1296, 0.6061], ["Al", 0.8007, 0.4582, 0.6876], ["O", 0.8799, 0.8739, 0.4485], ["O", 0.9891, 0.7907, 0.81], ["Al", 0.6338, 0.6161, 0.6165], ["O", 0.5859, 0.7757, 0.5268], ["O", 0.533, 0.0257, 0.67], ["O", 0.3684, 0.577, 0.895], ["O", 0.9267, 0.9748, 0.586], ["Al", 0.0478, 0.5742, 0.6988], ["O", 0.732, 0.7401, 0.9153], ["O", 0.7114, 0.1756, 0.8681], ["O", 0.2209, 0.4165, 0.8568], ["N", 0.3618, 0.8809, 0.5682], ["O", 0.1176, 0.7821, 0.5438], ["Al", 0.2272, 0.5526, 0.8216], ["O", 0.2571, 0.3223, 0.7708]]}, "structure_after_r2scan": {"lattice_angstrom": [[10.88, 0.0, 0.0], [0.0, 10.88, 0.0], [0.0, 0.0, 31.404]], "sites_fractional": [["Si", 0.9796, 0.9776, 0.4326], ["Si", 0.2765, 0.2718, 0.4348], ["Si", 0.0374, 0.5305, 0.4403], ["Si", 0.2286, 0.7438, 0.4378], ["Si", 0.5373, 0.0302, 0.4165], ["Si", 0.7269, 0.2352, 0.4302], ["Si", 0.4743, 0.4863, 0.4344], ["Si", 0.7895, 0.7588, 0.4357], ["Si", 0.1288, 0.3797, 0.394], ["Si", 0.3706, 0.1293, 0.3877], ["Si", 0.121, 0.8718, 0.3896], ["Si", 0.3696, 0.6322, 0.3927], ["Si", 0.6218, 0.3832, 0.3907], ["Si", 0.8753, 0.1259, 0.3907], ["Si", 0.6349, 0.8577, 0.392], ["Si", 0.8918, 0.6224, 0.3914], ["Si", 0.0028, 0.2536, 0.3486], ["Si", 0.2475, 0.9971, 0.3467], ["Si", 0.0011, 0.7496, 0.3452], ["Si", 0.2499, 0.5026, 0.3478], ["Si", 0.5034, 0.2549, 0.3458], ["Si", 0.7509, 0.9997, 0.3473], ["Si", 0.4981, 0.7478, 0.3476], ["Si", 0.7547, 0.5028, 0.3482], ["Si", 0.125, 0.125, 0.3031], ["Si", 0.375, 0.375, 0.3031], ["Si", 0.125, 0.625, 0.3031], ["Si", 0.375, 0.875, 0.3031], ["Si", 0.625, 0.125, 0.3031], ["Si", 0.875, 0.375, 0.3031], ["Si", 0.625, 0.625, 0.3031], ["Si", 0.875, 0.875, 0.3031], ["Si", 0.0, 0.0, 0.2598], ["Si", 0.25, 0.25, 0.2598], ["Si", 0.0, 0.5, 0.2598], ["Si", 0.25, 0.75, 0.2598], ["Si", 0.5, 0.0, 0.2598], ["Si", 0.75, 0.25, 0.2598], ["Si", 0.5, 0.5, 0.2598], ["Si", 0.75, 0.75, 0.2598], ["Si", 0.125, 0.375, 0.2165], ["Si", 0.375, 0.125, 0.2165], ["Si", 0.125, 0.875, 0.2165], ["Si", 0.375, 0.625, 0.2165], ["Si", 0.625, 0.375, 0.2165], ["Si", 0.875, 0.125, 0.2165], ["Si", 0.625, 0.875, 0.2165], ["Si", 0.875, 0.625, 0.2165], ["Si", 0.0, 0.25, 0.1732], ["Si", 0.25, 0.0, 0.1732], ["Si", 0.0, 0.75, 0.1732], ["Si", 0.25, 0.5, 0.1732], ["Si", 0.5, 0.25, 0.1732], ["Si", 0.75, 0.0, 0.1732], ["Si", 0.5, 0.75, 0.1732], ["Si", 0.75, 0.5, 0.1732], ["Si", 0.125, 0.125, 0.1299], ["Si", 0.375, 0.375, 0.1299], ["Si", 0.125, 0.625, 0.1299], ["Si", 0.375, 0.875, 0.1299], ["Si", 0.625, 0.125, 0.1299], ["Si", 0.875, 0.375, 0.1299], ["Si", 0.625, 0.625, 0.1299], ["Si", 0.875, 0.875, 0.1299], ["Si", 0.0022, 0.9992, 0.0833], ["Si", 0.2571, 0.2403, 0.0836], ["Si", 0.9947, 0.5016, 0.0871], ["Si", 0.2422, 0.7586, 0.0876], ["Si", 0.4976, 0.0009, 0.0858], ["Si", 0.7533, 0.2512, 0.0846], ["Si", 0.5053, 0.4914, 0.0875], ["Si", 0.7465, 0.7556, 0.0872], ["Si", 0.1226, 0.3713, 0.0477], ["Si", 0.3807, 0.1088, 0.0341], ["Si", 0.1304, 0.8785, 0.0366], ["Si", 0.3735, 0.6253, 0.0537], ["Si", 0.6267, 0.3732, 0.0387], ["Si", 0.8721, 0.1201, 0.0399], ["Si", 0.6248, 0.8809, 0.0431], ["Si", 0.8592, 0.6247, 0.0444], ["Si", 0.0051, 0.2503, 0.0008], ["Si", 0.2952, 0.9456, 0.9832], ["Si", 0.0111, 0.7186, 0.0024], ["Si", 0.2338, 0.5231, 0.0105], ["Si", 0.5607, 0.1941, 0.0003], ["Si", 0.7138, 0.0283, 0.9951], ["Si", 0.4899, 0.7459, 0.0076], ["Si", 0.7028, 0.5449, 0.997], ["Al", 0.4783, 0.946, 0.7144], ["Al", 0.1215, 0.4722, 0.6094], ["O", 0.5594, 0.2176, 0.9472], ["O", 0.0437, 0.2168, 0.7328], ["O", 0.268, 0.4111, 0.61], ["O", 0.7681, 0.9824, 0.6846], ["Al", 0.6311, 0.0982, 0.9083], ["N", 0.5195, 0.2671, 0.7843], ["O", 0.3329, 0.8806, 0.7322], ["Al", 0.9981, 0.9825, 0.6348], ["O", 0.0191, 0.3437, 0.6203], ["O", 0.122, 0.6203, 0.0056], ["O", 0.4894, 0.2873, 0.6432], ["O", 0.9639, 0.7222, 0.9541], ["O", 0.9176, 0.3295, 0.9699], ["Al", 0.1328, 0.7682, 0.6482], ["Al", 0.2438, 0.4544, 0.9148], ["Al", 0.8447, 0.3399, 0.6138], ["O", 0.7677, 0.1052, 0.5318], ["O", 0.1355, 0.7134, 0.7025], ["Al", 0.2912, 0.2506, 0.7199], ["Al", 0.9529, 0.3778, 0.9184], ["O", 0.7433, 0.8773, 0.8522], ["Al", 0.4012, 0.3821, 0.7755], ["N", 0.7268, 0.9968, 0.9414], ["O", 0.4665, 0.8077, 0.884], ["O", 0.2309, 0.711, 0.7889], ["O", 0.5606, 0.8125, 0.6949], ["Al", 0.6671, 0.2931, 0.7593], ["Al", 0.8058, 0.1551, 0.6761], ["Al", 0.0414, 0.2743, 0.6769], ["O", 0.7596, 0.6862, 0.4786], ["O", 0.3802, 0.3742, 0.447], ["Al", 0.6916, 0.5519, 0.8024], ["Al", 0.4769, 0.5212, 0.8602], ["O", 0.0535, 0.2593, 0.9004], ["Al", 0.818, 0.8791, 0.9095], ["Al", 0.835, 0.2388, 0.5196], ["O", 0.3041, 0.2956, 0.9248], ["O", 0.9767, 0.8051, 0.6329], ["O", 0.3344, 0.6353, 0.5396], ["O", 0.0386, 0.2519, 0.8087], ["O", 0.187, 0.7503, 0.9231], ["O", 0.2165, 0.239, 0.6709], ["O", 0.838, 0.6117, 0.7919], ["O", 0.5553, 0.5534, 0.6642], ["Al", 0.524, 0.8664, 0.5707], ["N", 0.2435, 0.0055, 0.9351], ["O", 0.9117, 0.6274, 0.8764], ["O", 0.1805, 0.0389, 0.5458], ["Al", 0.5228, 0.4002, 0.6813], ["O", 0.7774, 0.5016, 0.6303], ["O", 0.2771, 0.8355, 0.476], ["O", 0.095, 0.5121, 0.5535], ["O", 0.6392, 0.6214, 0.7517], ["Al", 0.9643, 0.8215, 0.571], ["Al", 0.6199, 0.7692, 0.8728], ["O", 0.2313, 0.6781, 0.6208], ["O", 0.3773, 0.0184, 0.8112], ["Al", 0.7913, 0.6897, 0.7448], ["O", 0.7783, 0.2955, 0.4725], ["Al", 0.3315, 0.021, 0.8673], ["Al", 0.1691, 0.6307, 0.5228], ["O", 0.7544, 0.5193, 0.9507], ["O", 0.7772, 0.8431, 0.7593], ["N", 0.6287, 0.6013, 0.8539], ["Al", 0.5521, 0.1305, 0.6275], ["Al", 0.1318, 0.9007, 0.9088], ["N", 0.6232, 0.9713, 0.5996], ["O", 0.8489, 0.3676, 0.5567], ["Al", 0.6528, 0.8944, 0.6542], ["O", 0.8717, 0.0342, 0.7841], ["Al", 0.744, 0.0041, 0.7429], ["Al", 0.7617, 0.0586, 0.5832], ["O", 0.585, 0.6395, 0.9896], ["O", 0.4982, 0.7259, 0.6048], ["O", 0.8532, 0.7116, 0.5641], ["Al", 0.8685, 0.6584, 0.6395], ["Al", 0.1149, 0.1367, 0.5057], ["Al", 0.5317, 0.658, 0.7096], ["O", 0.1149, 0.1764, 0.9781], ["Al", 0.2725, 0.7274, 0.7359], ["O", 0.5781, 0.0019, 0.7564], ["O", 0.5319, 0.3715, 0.8764], ["N", 0.1452, 0.6297, 0.4636], ["Al", 0.4804, 0.1113, 0.7818], ["Al", 0.724, 0.6881, 0.5319], ["Al", 0.9883, 0.4094, 0.5295], ["Al", 0.0129, 0.1157, 0.7765], ["O", 0.9658, 0.4737, 0.4804], ["O", 0.2127, 0.9022, 0.8581], ["Al", 0.326, 0.2762, 0.6288], ["Al", 0.3449, 0.7229, 0.5887], ["O", 0.3569, 0.1098, 0.7374], ["Al", 0.4965, 0.6261, 0.5251], ["Al", 0.3541, 0.7367, 0.9175], ["O", 0.387, 0.5088, 0.8108], ["Al", 0.1838, 0.1724, 0.9271], ["O", 0.1227, 0.657, 0.8533], ["O", 0.0731, 0.5087, 0.793], ["O", 0.8192, 0.4115, 0.8849], ["O", 0.4035, 0.3728, 0.7167], ["O", 0.6264, 0.5761, 0.5597], ["Al", 0.2749, 0.9966, 0.7675], ["Al", 0.6979, 0.3311, 0.8588], ["Al", 0.2294, 0.8906, 0.5251], ["N", 0.736, 0.191, 0.6222], ["Al", 0.1359, 0.2718, 0.8523], ["O", 0.8683, 0.3219, 0.6773], ["Al", 0.0491, 0.6529, 0.9099], ["O", 0.0474, 0.0227, 0.4752], ["Al", 0.9729, 0.6228, 0.8235], ["O", 0.7233, 0.7396, 0.6369], ["O", 0.1229, 0.9957, 0.7787], ["O", 0.7458, 0.1715, 0.7314], ["Al", 0.4497, 0.2555, 0.906], ["O", 0.0056, 0.2473, 0.5191], ["O", 0.7193, 0.3897, 0.8033], ["O", 0.2969, 0.4977, 0.9662], ["O", 0.9749, 0.9055, 0.8986], ["O", 0.6225, 0.1258, 0.4419], ["N", 0.8685, 0.6112, 0.7007], ["O", 0.0776, 0.4943, 0.922], ["O", 0.0272, 0.5827, 0.6396], ["O", 0.3845, 0.6283, 0.7227], ["Al", 0.0841, 0.3595, 0.7645], ["Al", 0.2711, 0.0097, 0.5944], ["Al", 0.7674, 0.5823, 0.8993], ["O", 0.0784, 0.4282, 0.7102], ["O", 0.2313, 0.2089, 0.478], ["O", 0.9685, 0.1158, 0.6623], ["O", 0.5159, 0.5505, 0.4781], ["N", 0.3903, 0.8169, 0.9726], ["Al", 0.8502, 0.8868, 0.8091], ["O", 0.4693, 0.0981, 0.8879], ["O", 0.1597, 0.9397, 0.6322], ["O", 0.2284, 0.1479, 0.8671], ["Al", 0.14, 0.8041, 0.8227], ["O", 0.6601, 0.3934, 0.7129], ["O", 0.3684, 0.1319, 0.6059], ["Al", 0.7895, 0.4617, 0.6872], ["O", 0.8768, 0.8763, 0.4477], ["O", 0.9825, 0.792, 0.8101], ["Al", 0.6234, 0.6179, 0.6166], ["O", 0.5776, 0.7765, 0.5268], ["O", 0.524, 0.0297, 0.6705], ["O", 0.3597, 0.579, 0.8945], ["O", 0.9155, 0.9749, 0.5857], ["Al", 0.0368, 0.5773, 0.6976], ["O", 0.7255, 0.7421, 0.9151], ["O", 0.7026, 0.1778, 0.8685], ["O", 0.2123, 0.4162, 0.857], ["N", 0.3516, 0.8827, 0.5675], ["O", 0.1067, 0.783, 0.5429], ["Al", 0.2185, 0.5515, 0.8219], ["O", 0.2466, 0.3227, 0.7692]]}, "definitions": "The barrier for holes is the channel's valence edge less the insulator's, and that for electrons is the insulator's conduction edge less the channel's. By our own rule, the glass's valence edge passes over one filled level for every 20 anions, which in oxides usually puts it 0.2 to 0.7 eV under the highest, and with nitrogen can put it further. Its conduction edge passes over up to as many empty levels that are spread over fewer than ten atoms.", "run_times": ["r²SCAN and HSE06 on the channel's crystal in our DFT code (8 atoms): 26 s on 16 vCPUs (Intel Xeon).", "melt, quench and vibrations of the glass with PET-MAD, 6 runs (124 atoms): 1,336 to 3,092 s each on 4 vCPUs (AMD EPYC, Intel Xeon).", "r²SCAN relaxation of the glass in our DFT code, 6 runs (124 atoms): 96 to 401 s each on 16 vCPUs (AMD EPYC, Intel Xeon).", "levels of the glass in our DFT code, once with HSE06 and twice with dielectric-dependent PBE0, 6 runs (124 atoms): 102 to 258 s each on 16 vCPUs (AMD EPYC, Intel Xeon).", "melt and quench of the insulator on the channel with PET-MAD, 10 runs (244 atoms): 750 to 1,650 s each on 16 vCPUs (AMD EPYC, Intel Xeon).", "r²SCAN relaxation of the stack in our DFT code, 10 runs (244 atoms): 73 to 228 s each on 16 vCPUs (AMD EPYC, Intel Xeon)."]}